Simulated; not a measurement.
{"formula": "CuH", "space_group": "P6_3mc", "property": "relaxed structure and ground state", "method": {"name": "SCAN", "program": "VASP 6.6.1", "in_general": "The crystal is relaxed with density functional theory in VASP, a plane-wave PAW code, using SCAN, a meta-GGA functional, with spin. DFT starts from a learned potential's guess (PET-MAD or PET-OMat) where that lies near the starting structure, and from the starting structure too where the guess goes far. A few collinear magnetic orders are tried wherever a moment survives, and the relaxation keeps the starting symmetry unless such an order lowers it. All this is at 0 K, for perfectly ordered crystals, without zero-point energy, spin–orbit coupling, a Hubbard U or long-range dispersion forces. VASP gives the energies, forces and stresses, and our own optimiser moves the atoms and the cell, with the stress corrected for the finite cutoff."}, "values": {"volume_Å3_per_atom": 7.77, "density_g_per_cm3": 6.9, "formation_energy_eV_per_atom": 0.114, "band_gap_eV": 0.71, "least_direct_gap_eV": 1.64, "magnetic_order": "none"}, "structure": {"cell": {"a": 2.819, "c": 4.517}, "sites": [["Cu", "2b", "1/3", "2/3", 0], ["H", "2b", "1/3", "2/3", 0.3799]], "relaxed_in": "SCAN", "starting_structure": "a measured one from the Crystallography Open Database", "before_relaxation": {"space_group": "P6_3mc", "cell": {"a": 2.893, "c": 4.614}, "sites": [["Cu", "2b", "1/3", "2/3", 0], ["H", "2b", "1/3", "2/3", 0.385]]}}, "measured": ["Measured at an unlisted temperature: a = 2.893 Å and c = 4.614 Å (Wyckoff, Crystal Structures, volume 1, 1963; COD 9008866). The relaxed volume is 7.0% smaller. In the measured cell, the relaxed fractional coordinates put every atom within 0.02 Å of its measured place."], "notes_on_the_results": {"notes": ["Relaxed CuH: space group P6_3mc, 4 atoms in the primitive cell, 7.77 Å³ per atom, 6.90 g/cm³", "Neighbours: Cu has 4 H at 1.72 Å and 12 Cu (6 at 2.78 and 6 at 2.82 Å) [CuH₄ tetrahedron]. H has 4 Cu at 1.72 Å.", "Formation energy: 0.114 eV per atom, from fcc Cu (space group Fm-3m) and H₂ molecules.", "Magnetism: no moments survive from a start with parallel spins.", "Band gap (SCAN): 0.71 eV, indirect, from a point near k = (0.24, 0.24, 0) to Γ. The least direct gap is 1.64 eV, at a point near k = (0.33, 0.33, 0). Here k is in the reciprocal axes of the conventional cell."]}, "run_times": {"this_calculation": ["VASP, SCAN single point, 3 runs (4 atoms): from 32 s (196 k-points, spin-polarised, light settings) to 55 s (864 k-points) on 4 vCPUs (AMD EPYC), summing to 2.4 min.", "The learned potential PET-OMat, finite-difference Hessian to precondition DFT's relaxation (4 atoms): 9 s on 4 vCPUs (AMD EPYC).", "VASP, SCAN relaxation (4 atoms, 405 k-points, 4 steps): 2.1 min on 4 vCPUs (AMD EPYC).", "VASP, SCAN single point with band energies, 4 runs (4 atoms, 847 k-points): from 57 s (bands at 14 k-points) to 4.1 min (bands at 383 k-points) on 4 vCPUs (AMD EPYC), summing to 7.4 min.", "Together these used 48 vCPU-minutes."]}}